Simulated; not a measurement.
{"formula": "Rb2NaCeF6", "space_group": "I4/m", "property": "magnetic ground state among collinear orders", "method": {"name": "r²SCAN+U (U = 1 eV on Ce)", "program": "dft", "known_error": "On oxides and halides of Ce and uranium we have tested it on only two measured magnets, which are too few to give its error."}, "notes": ["The moments are spins alone, and a site's is that within a sphere whose radius is about 0.4 of its atom's shortest bond.", "The electrons with a U may settle in several states, and this is the lowest that a search found in this cell. The moment on Ce is the spin alone, without the orbital moment, which opposes the spin and is usually larger.", "In our tests on UO₂, CeO₂ and CeF₃, the gap in r²SCAN+U was about 1 to 3 eV too narrow (against the measured gaps in Chen and Kaltsoyannis, J. Phys. Chem. C 126, 11426, 2022; Lukens et al., Chemical Science, 2023; and Itoh et al., Journal of Luminescence, 2009)."], "caution": "Some of these results are doubtful; see the notes after them.", "values": {"magnetic_order": "ferromagnetic", "kind_of_order_is_decided_in_this_method": false, "net_moment_μB_per_formula_unit": 1.0, "magnetisation_T": 0.064, "site_moments_μB": {"Ce": 0.93}}, "structure": {"cell": {"a": 6.321, "c": 9.183}, "sites": [["Rb", "4d", 0, 0.5, 0.25], ["Na", "2a", 0, 0, 0], ["Ce", "2b", 0, 0, 0.5], ["F", "4e", 0, 0, 0.2503], ["F", "8h", 0.1957, 0.3039, 0]], "relaxed_in": "r²SCAN+U (U = 1 eV on Ce)", "starting_structure": "a guess, made by putting other elements into another crystal's structure, and relaxing or resizing it with learned potentials"}, "ground_state": {"method": "r²SCAN+U", "program": "dft", "energy_above_hull_meV_per_atom": 33}, "notes_on_the_results": {"notes": ["The lowest orders that were compared lie within 1 meV per magnetic atom of each other, so in this method the crystal would order only below about 10 K, if at all, unless other pairs of spins couple more strongly.", "The magnetic order is undecided, since the lowest states are too close to rank with confidence. One of them has opposed spins and no net moment, and the values are for another.", "This is the lowest state found from eight collinear starts. With the full k-points, and relaxed only where that promised a gain, the best other state, in which the share of Ce–Ce pairs that are opposed is all at 6.32 Å and half at 6.41 Å, lies within 0.1 meV per Ce of it."]}}